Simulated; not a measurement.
{"formula": "Ba2MgAsP", "space_group": "Cmc2_1", "property": "Raman spectrum", "method": {"name": "harmonic modes at Γ, from force constants by displacements in r²SCAN+rVV10, and Born charges and Raman tensors by perturbation theory in r²SCAN, with Placzek's formula for a powder's areas at 532 nm and 300 K, off resonance", "program": "The DFT code, with our own scripts for the modes, their symmetries and their areas", "known_error": "In our tests on 40 insulators, half of 110 measured Raman lines were met within 1.4%, and nine in ten within 7%; the line of largest area was the one that is measured strongest in 8 of 10 crystals (whose spectra we took from memory), and no efficiency was set against a measured one."}, "notes": ["Strongest means of largest area. Widths aren't calculated, and a narrow line may stand taller.", "Only a few kinds of bond are examined in naming a mode's motion, so it may also stretch others."], "caution": "Some of these results are doubtful; see the notes after them.", "structure": {"cell": {"a": 4.509, "b": 17.039, "c": 8.137}, "sites": [["Ba", "4a", 0, 0.0446, 0], ["Ba", "4a", 0, 0.2064, 0.3359], ["Mg", "4a", 0, 0.4058, 0.1432], ["As", "4a", 0, 0.4427, 0.8047], ["P", "4a", 0, 0.1666, 0.7128]], "relaxed_in": "r²SCAN+rVV10", "starting_structure": "a calculated one from the Open Quantum Materials Database"}, "values": {"lines_allowed_by_symmetry": 27, "strongest_line_cm-1": 86, "strongest_line_percent_of_area": 32, "strongest_line_efficiency_1e-9_per_cm_per_sr": 1300, "total_efficiency_1e-9_per_cm_per_sr": 3900, "lines": [{"frequency_cm-1": 59, "symmetry": "A1", "area_percent_of_strongest": 6, "kinetic_energy_and_motion": "Ba 73%, As 23%"}, {"frequency_cm-1": 63, "symmetry": "A2", "area_percent_of_strongest": 8, "kinetic_energy_and_motion": "Ba 96%"}, {"frequency_cm-1": 66, "symmetry": "B1", "area_percent_of_strongest": 3, "kinetic_energy_and_motion": "Ba 93%"}, {"frequency_cm-1": 72, "symmetry": "B2", "area_percent_of_strongest": "<1", "kinetic_energy_and_motion": "Ba 83%"}, {"frequency_cm-1": 80, "symmetry": "A1", "area_percent_of_strongest": 14, "kinetic_energy_and_motion": "Ba 94%"}, {"frequency_cm-1": 85, "symmetry": "A2", "area_percent_of_strongest": 18, "kinetic_energy_and_motion": "Ba 98%"}, {"frequency_cm-1": 86, "symmetry": "A1", "area_percent_of_strongest": 100, "kinetic_energy_and_motion": "Ba 91%"}, {"frequency_cm-1": 103, "symmetry": "B2", "area_percent_of_strongest": 1, "kinetic_energy_and_motion": "Ba 92%"}, {"frequency_cm-1": 115, "symmetry": "B2", "area_percent_of_strongest": 1, "kinetic_energy_and_motion": "Ba 82%"}, {"frequency_cm-1": 120, "symmetry": "B2", "area_percent_of_strongest": 4, "kinetic_energy_and_motion": "As 49%, Ba 39%"}, {"frequency_cm-1": 124, "symmetry": "A2", "area_percent_of_strongest": 2, "kinetic_energy_and_motion": "As 96%"}, {"frequency_cm-1": 128, "symmetry": "A1", "area_percent_of_strongest": 30, "kinetic_energy_and_motion": "As 54%, Ba 40%"}, {"frequency_cm-1": 131, "symmetry": "B1", "area_percent_of_strongest": 5, "kinetic_energy_and_motion": "As 71%, Ba 29%"}, {"frequency_cm-1": 134, "symmetry": "A1", "area_percent_of_strongest": 6, "kinetic_energy_and_motion": "As 80%, Ba 17%"}, {"frequency_cm-1": 146, "symmetry": "A2", "area_percent_of_strongest": 6, "kinetic_energy_and_motion": "P 62%, Mg 36%"}, {"frequency_cm-1": 150, "symmetry": "B2", "area_percent_of_strongest": 4, "kinetic_energy_and_motion": "As 84%"}, {"frequency_cm-1": 152, "symmetry": "B1", "area_percent_of_strongest": 6, "kinetic_energy_and_motion": "P 54%, Mg 32%"}, {"frequency_cm-1": 163, "symmetry": "A1", "area_percent_of_strongest": 30, "kinetic_energy_and_motion": "Mg 61%, P 34%"}, {"frequency_cm-1": 176, "symmetry": "A1", "area_percent_of_strongest": 8, "kinetic_energy_and_motion": "Mg 42%, P 37%"}, {"frequency_cm-1": 184, "symmetry": "B2", "area_percent_of_strongest": 13, "kinetic_energy_and_motion": "P 43%, Mg 31%, As 22%"}, {"frequency_cm-1": 197, "symmetry": "B2", "area_percent_of_strongest": 3, "kinetic_energy_and_motion": "Mg 38%, P 35%, Ba 18%"}, {"frequency_cm-1": 230, "symmetry": "A1", "area_percent_of_strongest": 1, "kinetic_energy_and_motion": "P 80%"}, {"frequency_cm-1": 239, "symmetry": "B2", "area_percent_of_strongest": 2, "kinetic_energy_and_motion": "P 68%, Mg 30%"}, {"frequency_cm-1": 262, "symmetry": "B2", "area_percent_of_strongest": 3, "kinetic_energy_and_motion": "Mg 72%, P 26%"}, {"frequency_cm-1": 276, "symmetry": "A1", "area_percent_of_strongest": 30, "kinetic_energy_and_motion": "Mg 66%, P 29%"}, {"frequency_cm-1": 281, "symmetry": "A2", "area_percent_of_strongest": "<1", "kinetic_energy_and_motion": "Mg 63%, P 36%; stretches Mg–P"}, {"frequency_cm-1": 282, "symmetry": "B1", "area_percent_of_strongest": 4, "kinetic_energy_and_motion": "Mg 62%, P 38%; stretches Mg–P"}], "optical_modes_by_where_symmetry_allows_them": {"Raman": "5A2", "Raman and infrared": "9A1 + 4B1 + 9B2"}, "mean_electronic_permittivity": 7.81}, "ground_state": {"method": "r²SCAN+rVV10", "program": "dft", "energy_above_hull_meV_per_atom": 1, "magnetic_order": "none"}, "notes_on_the_results": {"notes": ["In the vibration at 86 cm⁻¹, with the largest move of an atom taken as 0.1 Å, the first-order changes of length include −0.01 to +0.06 Å for Mg–As (2.82 to 2.90 Å long, and changing most at 2.82), −0.06 to +0.04 Å for Ba–P (3.13 to 3.28 Å long, and changing most at 3.14) and −0.04 to +0.02 Å for Ba–As (3.26 to 3.41 Å long, and changing most at 3.41).", "For the three strongest lines, the sites with at least 15% of the kinetic energy are: Ba2 (64%) and Ba1 (28%) in the A1 line at 86 cm⁻¹; Mg (66%) and P (29%) in the A1 line at 276 cm⁻¹; Mg (61%) and P (34%) in the A1 line at 163 cm⁻¹. An element's sites are numbered in the structure's order.", "With a least direct gap of only 1.29 eV in r²SCAN+rVV10, the Raman strengths are rough, and in our test a gap of 1.2 eV gave ZnO the wrong strongest line. They grow fast as a gap narrows, so any error in the gap shows in them, and a laser of 2.33 eV that is near the real gap, or above it, gives other strengths, by resonance.", "Polar modes are given at their transverse frequencies, with only the Raman area that is scattered within about 15 cm⁻¹ of those. Their longitudinal and oblique waves scatter at other frequencies, up to 319 cm⁻¹, and are left out of the lines, the total and the shares.", "A separate calculation of its harmonic spectrum, by frozen waves, found no imaginary mode at its own wavevectors.", "The remaining notes are on the crystal's structure and ground state.", "At its size, the gap in r²SCAN+rVV10 is typically 20 to 40% too narrow, by our tests, and can be under half the real one."]}, "run_times": {"this_property": ["r²SCAN+rVV10 finite-difference Γ-point phonons with their ground state (10 atoms, 80 k-points): 1.8 min on 16 vCPUs (AMD EPYC).", "r²SCAN DFPT permittivity and Born charges with their ground state (10 atoms, 80 k-points, further k-points of its own for the field's response): 49 s on 16 vCPUs (AMD EPYC).", "r²SCAN DFPT Raman tensors and χ⁽²⁾ with their ground state (10 atoms, 75 k-points, 847-point k-mesh for the density and further k-points of its own for the field's response): 5.5 min on 16 vCPUs (AMD EPYC).", "Together these used 2.1 vCPU-hours."]}}